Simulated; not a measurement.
{"formula": "AcMgIO6", "space_group": "P312", "property": "relaxed structure and formation energy", "method": {"name": "r²SCAN", "program": "our DFT code", "known_error": "On oxides and halides in our tests, it missed measured formation enthalpies by 0.07 eV per atom and volumes by 1% on average."}, "notes": ["A learned potential took the relaxation's first steps, and DFT finished it. No distortion of lower symmetry was looked for, except any that an order of spins or orbitals brings, so the crystal may be unstable against one.", "The values with spin–orbit coupling rest on a further run, with no atom moved. All the others leave it out. In our tests on six compounds, our DFT code and VASP differed by 0.01 eV per atom on average in the coupling's effect on the formation energy.", "The hull is built from a list of measured and predicted phases of these elements, in the same method. Most of those were relaxed by a learned potential and then loosely by DFT, which in a few left the potential's cell as it was.", "The formation energy is relative to hcp Mg, fcc Ac, solid I₂ and O₂ molecules.", "Our list of phases has no other structure of this formula, so none was compared.", "Actinium has no stable isotope, so this crystal is radioactive.", "The gap in r²SCAN is typically 20 to 30% too narrow, by our tests."], "values": {"formation_energy_eV_per_atom": -2.039, "energy_above_hull_meV_per_atom": 0, "cohesive_energy_eV_per_atom": 4.65, "band_gap_eV": 3.41, "gap_is_direct": false, "least_direct_gap_eV": 3.53, "density_g_per_cm3": 6.17, "volume_Å3_per_atom": 14.18, "magnetic_order": "none", "formation_energy_with_spin_orbit_eV_per_atom": -2.027, "band_gap_with_spin_orbit_eV": 3.35, "least_direct_gap_with_spin_orbit_eV": 3.47, "dimensions_of_bonding": 3, "is_polar": false, "nearest_neighbours_Å": {"I–O": 1.88, "Mg–O": 2.07, "Ac–O": 2.53}, "neighbours": {"Mg": "6 O at 2.07 Å [MgO₆ octahedron, angles 75 to 96°]", "Ac": "6 O at 2.53 Å [AcO₆ octahedron, angles 85 to 99°]", "I": "6 O at 1.88 Å [IO₆ octahedron, angles 84 to 95°]", "O": "1 I at 1.88 Å, 1 Mg at 2.07 Å and 1 Ac at 2.53 Å"}, "lowest_mixture_of_other_formulas": [{"formula": "Ac3I2O10", "space_group": "I4/mmm", "share_of_atoms": 0.556, "formation_energy_eV_per_atom": -2.149, "structure_is_by_analogy": true}, {"formula": "Mg5I2O12", "space_group": "P1", "share_of_atoms": 0.352, "formation_energy_eV_per_atom": -1.749, "structure_is_by_analogy": true}, {"formula": "O2", "space_group": "C2/m", "share_of_atoms": 0.056, "formation_energy_eV_per_atom": -0.028, "structure_is_from": "the Materials Project"}, {"formula": "MgO", "space_group": "Fm-3m", "share_of_atoms": 0.037, "formation_energy_eV_per_atom": -2.973, "structure_is_from": "the Materials Project"}], "energy_above_that_mixture_meV_per_atom": -118}, "structure": {"cell": {"a": 5.261, "c": 5.324}, "sites": [["Mg", "1a", 0, 0, 0], ["Ac", "1d", "1/3", "2/3", 0.5], ["I", "1e", "2/3", "1/3", 0], ["O", "6l", 0.3608, 0.055, 0.7974]], "relaxed_in": "r²SCAN", "before_relaxation": {"source": "a calculated one from the Alexandria database", "space_group": "P312", "cell": {"a": 5.319, "c": 5.333}, "sites": [["Mg", "1a", 0, 0, 0], ["Ac", "1d", "1/3", "2/3", 0.5], ["I", "1e", "2/3", "1/3", 0], ["O", "6l", 0.3603, 0.0537, 0.7952]]}}, "notes_on_the_results": {"notes": ["Through its 6 O, Mg shares edges with 3 I, and corners with 6 Ac. Through its 6 O, Ac shares corners with 6 Mg and 6 I. Through its 6 O, I shares edges with 3 Mg, and corners with 6 Ac.", "The relaxed crystal is itself among the listed phases, one from Alexandria.", "No moments survive from a start with parallel spins.", "The band gap is indirect, from a point near k = (0.24, 0, 0) to Γ. The least direct gap lies at Γ. Here k is in the reciprocal axes of the conventional cell."]}, "run_times": {"relaxation_and_ground_state": ["The learned potential PET-MAD, first guess at the structure, which DFT may not use (9 atoms): 20 s on 4 vCPUs (AMD EPYC).", "Our DFT code, r²SCAN single point, 3 runs (9 atoms): from 6 s (4×4×4 k-mesh) to 14 s (7×7×7 k-mesh) on 4 vCPUs (AMD EPYC), summing to 32 s.", "Our DFT code, r²SCAN relaxation (9 atoms, 81 k-points, 6 steps): 37 s on 4 vCPUs (AMD EPYC).", "Our DFT code, r²SCAN single point with band energies, 2 runs (9 atoms, 81 k-points): 10 s (bands at 15 k-points) and 16 s (bands at 66 k-points) on 4 vCPUs (AMD EPYC).", "Our DFT code, r²SCAN+SOC single point with band energies (9 atoms, 4×4×4 k-mesh, bands at 11 k-points): 37 s on 4 vCPUs (AMD EPYC).", "Together these used 10 vCPU-minutes."]}}